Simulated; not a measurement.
{"formula": "V6O11", "space_group": "P-1", "property": "surface energy and work function", "of": {"face": "(1 0 3)", "termination": "2 O, with 2 O at 0.24 Å and 2 O at 0.57 Å beneath it as cut"}, "method": {"name": "r²SCAN on a slab", "program": "dft", "known_error": "In our r²SCAN tests on four faces of Fe and Ni, work functions were 0.25 to 1.0 eV too low, and Fe's mean surface energy matched measurement; other magnets' are untested."}, "notes": ["The slab was started in the crystal's magnetic order, and no other was tried at the face.", "The surface stress is rough: in our test on one face of a metal, it went from 0.8 to 1.9 N/m with the mesh and the thickness.", "The moments are sizes, for each element's outermost atoms, however deep those lie. Each is within a sphere whose radius is about 0.4 of its atom's shortest bond, so a change in that bond at the face changes the value by that alone.", "The cut parts a slightly buckled plane of atoms, and a face that ends in the whole plane can have very different values.", "The cut breaks 17.3 V–O (1.76 to 2.20 Å) bonds per nm², for the two new faces together.", "The slab's atoms weren't shaken in DFT, so any distortion that orders the orbitals at the face may have been missed. In our tests with a U on six faces whose ions have a choice of orbitals, shaking lowered two surface energies, by 12 and 23%.", "The slab is bare and stoichiometric. A learned potential (PET-OMat) chose its cut and starting positions, from which r²SCAN relaxed it, with its middle held. A reconstruction may have been missed, and no other thickness was tried.", "The remaining notes are on the crystal's structure and ground state.", "Without a U, r²SCAN can turn an insulating oxide or halide with moments into a metal.", "r²SCAN can give a metal moments that are too large, or that the real one lacks, and can choose the wrong order."], "caution": "Some of these results are doubtful; see the notes after them.", "values": {"surface_energy_J_per_m2": 0.96, "work_function_eV": 5.11, "tensile_surface_stress_averaged_over_directions_N_per_m": 1.7, "outer_atoms_move_out_from_slab_middle_A": {"O": -0.02}, "moment_within_spheres_of_topmost_atoms_μB": {"V": {"least": 0.86, "greatest": 1.2}}, "their_moment_within_spheres_in_the_crystal_μB": {"V": 0.98}}, "structure": {"cell": {"a": 5.475, "b": 6.964, "c": 9.569, "alpha": 89.76, "beta": 79.42, "gamma": 71.17}, "sites": [["V", "2i", 0.1789, 0.2991, 0.0638], ["V", "2i", 0.1902, 0.7977, 0.061], ["V", "2i", 0.2484, 0.3557, 0.4106], ["V", "2i", 0.2137, 0.865, 0.4149], ["V", "2i", 0.312, 0.9315, 0.7553], ["V", "2i", 0.2987, 0.4249, 0.7487], ["O", "2i", 0.0092, 0.5965, 0.1086], ["O", "2i", 0.0458, 0.9228, 0.2444], ["O", "2i", 0.1044, 0.1461, 0.4701], ["O", "2i", 0.1223, 0.4814, 0.6091], ["O", "2i", 0.1887, 0.7013, 0.8551], ["O", "2i", 0.2134, 0.0405, 0.9672], ["O", "2i", 0.3341, 0.2428, 0.2135], ["O", "2i", 0.3658, 0.5802, 0.3473], ["O", "2i", 0.3989, 0.8029, 0.5742], ["O", "2i", 0.4453, 0.1371, 0.7032], ["O", "2i", 0.4837, 0.321, 0.9319]], "relaxed_in": "r²SCAN", "starting_structure": "a calculated one from the Materials Project", "slab": {"atoms": 136, "thickness_A": 11.7, "surface_cell": {"a": 6.96, "b": 16.7, "gamma": 84.1}}}, "ground_state": {"method": "r²SCAN", "program": "dft", "energy_above_hull_meV_per_atom": 0, "magnetic_order": "ferromagnetic"}, "notes_on_the_results": {"notes": ["In r²SCAN+U (U = 1 eV on V) the crystal has a gap of 0.39 eV. Here it's relaxed and cut without the U, which our slabs keep only for closed shells, or for magnets with a clear gap. The slab's d or f electrons may still have settled in other orbitals than the crystal's, which isn't checked directly.", "Another cut of this face gives 0.92 J/m².", "The remaining notes are on the crystal's structure and ground state.", "Learned potentials relaxed some other structures of this formula and put them higher, and DFT didn't calculate them, so one may still be lower."]}, "run_times": {"this_property": ["The learned potential PET-OMat, first guess at the structure, which DFT may not use (34 atoms): 13 s on 4 vCPUs (AMD EPYC).", "The learned potential PET-OMat, screening and relaxations of candidate slabs, 5 runs: from 8 s (at most 96 atoms) to 8.6 min (at most 165 atoms, 9 faces) on 16 vCPUs (AMD EPYC), summing to 15 min.", "r²SCAN relaxation in a fixed cell, 4 runs (spin-polarised, cell with vacuum): from 4.0 min (68 atoms, 42 k-points, 7 steps) to 14 min (136 atoms, 18 k-points, 11 steps) on 16 vCPUs (AMD EPYC), summing to 31 min.", "r²SCAN relaxation in a fixed cell (136 atoms, 18 k-points, spin-polarised, cell with vacuum, 8 steps): 7.2 min on 32 vCPUs (AMD EPYC).", "r²SCAN single point, 3 runs (spin-polarised): from 3.8 min (34 atoms, 736 k-points) to 7.8 min (136 atoms, 32 k-points, cell with vacuum) on 32 vCPUs (AMD EPYC), summing to 17 min.", "r²SCAN single point, 5 runs (spin-polarised): from 3.1 min (34 atoms, 560 k-points) to 6.8 min (102 atoms, 40 k-points, cell with vacuum) on 16 vCPUs (AMD EPYC), summing to 22 min.", "Together these used 31 vCPU-hours.", "These runs were for 5 cuts of its faces together."]}}